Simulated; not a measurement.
{"formula": "Nb12P7", "space_group": "P-6", "property": "electric field gradients and quadrupole couplings", "method": {"name": "r²SCAN", "program": "dft", "known_error": "In our tests on 74 crystals, 83 quadrupole couplings of various elements lay typically 10% from the measured ones, and within 25% four times in five, though small ones can be far off."}, "notes": ["The gradients are for atoms at rest. Vzz is the tensor's principal value of largest size. A coupling is the size of eQVzz/h, for the isotope's tabulated quadrupole moment Q (Stone, IAEA, INDC(NDS)-0833, 2021). A site's number counts its element's sites in the structure's order."], "caution": "Some of these results are doubtful; see the notes after them.", "structure": {"cell": {"a": 10.024, "c": 3.433}, "sites": [["Nb", "3j", 0.0145, 0.2668, 0], ["Nb", "3j", 0.1318, 0.6288, 0], ["Nb", "3k", 0.2015, 0.1954, 0.5], ["Nb", "3k", 0.5187, 0.1376, 0.5], ["P", "1a", 0, 0, 0], ["P", "3j", 0.4377, 0.2823, 0], ["P", "3k", 0.1702, 0.4651, 0.5]], "relaxed_in": "r²SCAN", "starting_structure": "a guess, made by putting other elements into another crystal's structure, and relaxing or resizing it with learned potentials"}, "values": {"sites": {"Nb1": {"Vzz_1e21_V_per_m2": 2.35, "asymmetry": 0.84, "Vzz_axis": "at right angles to c", "isotope": "93Nb", "quadrupole_coupling_size_MHz": 18.2, "highest_NQR_line_MHz": 2.85}, "Nb2": {"Vzz_1e21_V_per_m2": 1.72, "asymmetry": 0.94, "Vzz_axis": "along c", "isotope": "93Nb", "quadrupole_coupling_size_MHz": 13.3, "highest_NQR_line_MHz": 2.05}, "Nb3": {"Vzz_1e21_V_per_m2": 4.75, "asymmetry": 0.93, "Vzz_axis": "at right angles to c", "isotope": "93Nb", "quadrupole_coupling_size_MHz": 36.7, "highest_NQR_line_MHz": 5.67}, "Nb4": {"Vzz_1e21_V_per_m2": -7.58, "asymmetry": 0.55, "Vzz_axis": "at right angles to c (towards a neighbouring P)", "isotope": "93Nb", "quadrupole_coupling_size_MHz": 58.6, "highest_NQR_line_MHz": 9.53}, "P1": {"Vzz_1e21_V_per_m2": 0.01}, "P2": {"Vzz_1e21_V_per_m2": -0.73, "asymmetry": 0.63}, "P3": {"Vzz_1e21_V_per_m2": -2.33, "asymmetry": 0.6}}}, "ground_state": {"method": "r²SCAN", "program": "dft", "energy_above_hull_meV_per_atom": 14, "magnetic_order": "none"}, "notes_on_the_results": {"notes": ["By Löwdin's projections, Nb1's d orbitals hold 4.49 electrons, and dxy + dx²−y² − (dxz + dyz)/2 − dz² is +0.07, with z along the axis of Vzz; Nb3's d orbitals hold 4.35 electrons, and dxy + dx²−y² − (dxz + dyz)/2 − dz² is +0.14, with z along the axis of Vzz; Nb4's d orbitals hold 4.34 electrons, and dxy + dx²−y² − (dxz + dyz)/2 − dz² is −0.22, with z along the axis of Vzz. These counts move charge from anions to cations, so they compare only between sites with like neighbours, and to about 0.03 electron. A positive imbalance makes Vzz more positive, but uneven p orbitals, which aren't counted, often outweigh it.", "At P1, P2 and P3, a coarser mesh of k-points may change the gradient by up to a quarter, or by 0.04 × 10²¹ V/m² where it is small.", "At P1 the asymmetry comes out as 0.00. Only Vzz is given as a value, and it shows only that the gradient is near zero, since in a metal so small a one may be mostly the k-mesh's noise.", "Where the asymmetry is near 1, Vzz's sign and axis say little."]}, "run_times": {"this_property": ["r²SCAN single point with electric field gradients, 2 runs (19 atoms): 13 s (350 k-points) and 17 s (931 k-points) on 16 vCPUs (AMD EPYC).", "r²SCAN single point (19 atoms, 350 k-points): 19 s on 16 vCPUs (AMD EPYC).", "Together these used 13 vCPU-minutes."]}}